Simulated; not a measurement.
{"series": "Groups on a site of S, in monolayer MoS₂ under 2% biaxial compression", "what_changes": "what is put in", "about": "These values are gathered from the members' own records, and the series may have further members that aren't given here. A pair of members is compared in the methods that have both. The methods disagree on it if two put it in opposite orders, each by more than any stated margin, and it's otherwise too close to tell if one is within that margin. Signs are counted likewise. A percentage is null where the mean size is within the margin. Agreement between methods doesn't show that they're right.", "quantities": [{"quantity": "the neutral defect's formation energy, with every element from its own phase, in eV", "methods_and_checks": ["Plane-wave DFT, of single defects or pairs in free-standing monolayers, in cells of 72 to 252 sites at Γ, with no spin–orbit coupling. Each charge's lowest shape and spin was searched for, and charged cells are corrected to a lone defect. HSE06, r²SCAN+rVV10 and rev-vdW-DF2 are relaxed on their own lattices. The screened hybrid, whose exact exchange follows the sheet's screening, is a single point on HSE06's structure. X_Y is X on a site of Y, v a vacancy, ad an adatom and i an interstitial. The levels missed their lab check, by about 15% of the gap against 12 that were measured on substrates, and ordered those no better than chance. HSE06's type of doping was right in 24 of 26 cases. No formation energy was checked against a measurement."], "members": [{"member": "CH_S", "note": "In rev-vdW-DF2 a carrier spreads over the cell, unlike in HSE06.", "HSE06": 2.75, "r²SCAN+rVV10": 2.63, "rev-vdW-DF2": 2.55}, {"member": "NH_S", "HSE06": 0.09, "r²SCAN+rVV10": -0.12, "rev-vdW-DF2": -0.04}, {"member": "OH_S", "note": "At the charge 0, r²SCAN+rVV10 has another shape or spin than HSE06, and rev-vdW-DF2 starts from that.", "HSE06": -0.21, "r²SCAN+rVV10": -0.55, "rev-vdW-DF2": -0.51}, {"member": "O₂_S", "HSE06": -1.58, "r²SCAN+rVV10": -2.15, "rev-vdW-DF2": -2.14}], "agreement": {"margin": 0.1, "all methods": {"on_each_member's_sign": {"agree": 3, "disagree": 0, "too_close_to_tell": 1}, "on_each_pair's_order": {"agree": 6, "disagree": 0}}, "r²SCAN+rVV10 against HSE06": {"on_each_member's_sign": {"agree": 3, "disagree": 0, "too_close_to_tell": 1}, "on_each_pair's_order": {"agree": 6, "disagree": 0}, "mean_difference": -0.31, "mean_absolute_difference_as_percent_of_the_mean_size": 26.8, "mean_absolute_difference_in_changes_between_members_as_percent_of_their_mean_size": 11.1}, "rev-vdW-DF2 against HSE06": {"on_each_member's_sign": {"agree": 3, "disagree": 0, "too_close_to_tell": 1}, "on_each_pair's_order": {"agree": 6, "disagree": 0}, "mean_difference": -0.298, "mean_absolute_difference_as_percent_of_the_mean_size": 25.7, "mean_absolute_difference_in_changes_between_members_as_percent_of_their_mean_size": 10.5}}}, {"quantity": "the (+1/0) level, in eV above the middle of each method's own gap", "methods_and_checks": ["Plane-wave DFT, of single defects or pairs in free-standing monolayers, in cells of 72 to 252 sites at Γ, with no spin–orbit coupling. Each charge's lowest shape and spin was searched for, and charged cells are corrected to a lone defect. HSE06, r²SCAN+rVV10 and rev-vdW-DF2 are relaxed on their own lattices. The screened hybrid, whose exact exchange follows the sheet's screening, is a single point on HSE06's structure. X_Y is X on a site of Y, v a vacancy, ad an adatom and i an interstitial. The levels missed their lab check, by about 15% of the gap against 12 that were measured on substrates, and ordered those no better than chance. HSE06's type of doping was right in 24 of 26 cases. No formation energy was checked against a measurement."], "members": [{"member": "CH_S", "note": "HSE06's gap is 2.50 eV. The defect overlaps its images, so this value depends on the cell's size.", "HSE06": -1.49, "screened hybrid": -1.42}, {"member": "NH_S", "note": "No such level was found in or near the gap."}, {"member": "OH_S", "note": "HSE06's gap is 2.50 eV. At the charge 0, r²SCAN+rVV10 has another shape or spin than HSE06, and rev-vdW-DF2 starts from that.", "HSE06": 0.36, "screened hybrid": 0.38, "r²SCAN+rVV10": 0.32, "rev-vdW-DF2": 0.24}, {"member": "O₂_S", "note": "No such level was found in or near the gap."}], "agreement": {"margin": 0.1, "all methods": {"on_each_member's_sign": {"agree": 2, "disagree": 0}, "on_each_pair's_order": {"agree": 1, "disagree": 0}}, "screened hybrid against HSE06": {"on_each_member's_sign": {"agree": 2, "disagree": 0}, "on_each_pair's_order": {"agree": 1, "disagree": 0}, "mean_difference": 0.045, "mean_absolute_difference_as_percent_of_the_mean_size": 4.9, "mean_absolute_difference_in_changes_between_members_as_percent_of_their_mean_size": 2.7}}}, {"quantity": "the (0/-1) level, in eV above the middle of each method's own gap", "methods_and_checks": ["Plane-wave DFT, of single defects or pairs in free-standing monolayers, in cells of 72 to 252 sites at Γ, with no spin–orbit coupling. Each charge's lowest shape and spin was searched for, and charged cells are corrected to a lone defect. HSE06, r²SCAN+rVV10 and rev-vdW-DF2 are relaxed on their own lattices. The screened hybrid, whose exact exchange follows the sheet's screening, is a single point on HSE06's structure. X_Y is X on a site of Y, v a vacancy, ad an adatom and i an interstitial. The levels missed their lab check, by about 15% of the gap against 12 that were measured on substrates, and ordered those no better than chance. HSE06's type of doping was right in 24 of 26 cases. No formation energy was checked against a measurement."], "members": [{"member": "CH_S", "note": "HSE06's gap is 2.50 eV. In rev-vdW-DF2 and r²SCAN+rVV10 with spin–orbit coupling a carrier spreads over the cell, unlike in HSE06.", "HSE06": -0.67, "screened hybrid": -0.61, "r²SCAN+rVV10": -0.53, "rev-vdW-DF2": -0.43}, {"member": "NH_S", "note": "No such level was found in or near the gap."}, {"member": "OH_S", "note": "HSE06's gap is 2.50 eV. At the charge 0, r²SCAN+rVV10 has another shape or spin than HSE06, and rev-vdW-DF2 starts from that. At the charge -1, r²SCAN+rVV10 has another shape or spin than HSE06, and rev-vdW-DF2 starts from that.", "HSE06": 1.2, "screened hybrid": 1.19, "r²SCAN+rVV10": 1.09, "rev-vdW-DF2": 1.0}, {"member": "O₂_S", "note": "HSE06's gap is 2.50 eV.", "HSE06": 1.4, "screened hybrid": 1.35, "r²SCAN+rVV10": 1.27, "rev-vdW-DF2": 1.18}], "agreement": {"margin": 0.1, "all methods": {"on_each_member's_sign": {"agree": 3, "disagree": 0}, "on_each_pair's_order": {"agree": 3, "disagree": 0}}, "screened hybrid against HSE06": {"on_each_member's_sign": {"agree": 3, "disagree": 0}, "on_each_pair's_order": {"agree": 3, "disagree": 0}, "mean_difference": 0.0, "mean_absolute_difference_as_percent_of_the_mean_size": 3.7, "mean_absolute_difference_in_changes_between_members_as_percent_of_their_mean_size": 5.3}, "r²SCAN+rVV10 against HSE06": {"on_each_member's_sign": {"agree": 3, "disagree": 0}, "on_each_pair's_order": {"agree": 3, "disagree": 0}, "mean_difference": -0.0333, "mean_absolute_difference_as_percent_of_the_mean_size": 11.6, "mean_absolute_difference_in_changes_between_members_as_percent_of_their_mean_size": 13.0}, "rev-vdW-DF2 against HSE06": {"on_each_member's_sign": {"agree": 3, "disagree": 0}, "on_each_pair's_order": {"agree": 3, "disagree": 0}, "mean_difference": -0.06, "mean_absolute_difference_as_percent_of_the_mean_size": 20.2, "mean_absolute_difference_in_changes_between_members_as_percent_of_their_mean_size": 22.2}}}]}